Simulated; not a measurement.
{"formula": "Dy5Au2Sb", "space_group": "I4/mcm", "property": "Mössbauer parameters", "of": {"nucleus": "197Au"}, "method": {"name": "r²SCAN", "program": "our DFT code", "known_error": "Those of linear gold(I) were 11 to 38% too small, and those of square-planar gold(III) up to 1.9 mm/s off, most of all where the measured one is near zero."}, "notes": ["Spin–orbit coupling is left out, which can move the gradients at and beside Au and Sb. In our tests it moved some heavy elements' by next to nothing, and Bi's in Bi₂Se₃ by over half.", "The line was fitted to shifts from −1.47 to +2.45 mm/s, so one outside that range may be further off.", "The remaining notes are on the crystal's structure and ground state.", "Dy is calculated as trivalent, with its 4f electrons held in the core, so their moment and levels are left out. Its PAW file is pslibrary's, regenerated with an added f projector that was set by agreement with VASP.", "The ground state's values with spin–orbit coupling are our DFT code's without it, plus the changes that VASP finds in r²SCAN, since our DFT code can't add it with our PAW files that hold 4f electrons in the core."], "structure": {"cell": {"a": 8.041, "c": 12.94}, "sites": [["Dy", "4c", 0, 0, 0], ["Dy", "16l", 0.1556, 0.6556, 0.142], ["Au", "8h", 0.363, 0.863, 0], ["Sb", "4a", 0, 0, 0.25]], "relaxed_in": "r²SCAN", "starting_structure": "a calculated one from the Materials Project"}, "values": {"sites": {"Au": {"isomer_shift_mm_per_s": null, "quadrupole_splitting_mm_per_s": -1.84, "Vzz_1e21_V_per_m2": -16.0, "asymmetry": 0.75, "Vzz_axis": "at right angles to c"}}}, "ground_state": {"method": "r²SCAN", "program": "our DFT code", "energy_above_hull_meV_per_atom": null, "magnetic_order_without_4f_moments": "none"}, "notes_on_the_results": {"notes": ["The parameters are for atoms at rest. Velocities are for the γ ray of 77.3 keV. The splitting has the sign of eQVzz, for the ground level's tabulated quadrupole moment Q of +547 mb (Stone, IAEA, INDC(NDS)-0833, 2021).", "At Au the isomer shift comes out as +6.77 mm/s.", "By Löwdin's projections in our DFT code, Au's d orbitals hold 9.49 electrons, and dxy + dx²−y² − (dxz + dyz)/2 − dz² is +0.02, with z along the axis of Vzz. These counts move charge from anions to cations, so they compare only between sites with like neighbours, and to about 0.03 electron. A positive imbalance makes Vzz more positive, but uneven p orbitals, which aren't counted, often outweigh it.", "The isomer shift is against a source in Pt, from the density at the nucleus by a straight line that is fitted to the measured shifts of 12 sites. It misses those by nearly a fifth of their range, so the shift isn't given as a value. Any hyperfine field from the 4f moments of Dy is left out.", "The remaining notes are on the crystal's structure and ground state.", "We don't give the energy above the hull, which is in doubt."]}, "run_times": {"this_property": ["Our DFT code, r²SCAN single point with electric field gradients (16 atoms, 8×8×8 k-mesh): 2.8 min on 4 vCPUs (Intel Xeon).", "Our DFT code, r²SCAN single point with electric field gradients on a coarser k-mesh as a check (16 atoms, 6×6×6 k-mesh): 56 s on 4 vCPUs (Intel Xeon).", "Our DFT code, r²SCAN single point (16 atoms, 6×6×6 k-mesh): 53 s on 4 vCPUs (AMD EPYC).", "Together these used 18 vCPU-minutes."]}}